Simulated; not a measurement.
{"formula": "SrCaAu", "space_group": "I4mm", "property": "electric field gradients and quadrupole couplings", "method": {"name": "r²SCAN", "program": "dft", "known_error": "These runs use's own PAW data, which differ from the ground state's."}, "notes": ["The gradients are for atoms at rest. Vzz is the tensor's principal value of largest size. A coupling is the size of eQVzz/h, for the isotope's tabulated quadrupole moment Q (Stone, IAEA, INDC(NDS)-0833, 2021).", "Spin–orbit coupling is left out, which can move the gradients at and beside Au. In our tests it moved some heavy elements' by next to nothing, and Bi's in Bi₂Se₃ by over half."], "caution": "Some of these results are doubtful; see the notes after them.", "structure": {"cell": {"a": 3.774, "c": 13.693}, "sites": [["Sr", "2a", 0, 0, 0], ["Ca", "2a", 0, 0, 0.258], ["Au", "2a", 0, 0, 0.64]], "relaxed_in": "r²SCAN", "starting_structure": "a calculated one from the Alexandria database"}, "values": {"sites": {"Sr": {"Vzz_1e21_V_per_m2": -0.98, "asymmetry": 0.0, "isotope": "87Sr", "quadrupole_coupling_size_MHz": 7.26, "highest_NQR_line_MHz": 1.21}, "Ca": {"Vzz_1e21_V_per_m2": 1.04, "asymmetry": 0.0, "isotope": "43Ca", "quadrupole_coupling_size_MHz": 1.02, "highest_NQR_line_MHz": 0.219}, "Au": {"Vzz_1e21_V_per_m2": -1.05, "asymmetry": 0.0, "Vzz_axis": "along c", "isotope": "197Au", "quadrupole_coupling_size_MHz": 13.9, "highest_NQR_line_MHz": 6.96}}}, "ground_state": {"method": "r²SCAN", "program": "dft", "energy_above_hull_meV_per_atom": 67, "magnetic_order": "none"}, "notes_on_the_results": {"notes": ["At Au, a coarser mesh of k-points changes the gradient by 10%.", "By Löwdin's projections in the DFT code, Au's d orbitals hold 9.69 electrons, and dxy + dx²−y² − (dxz + dyz)/2 − dz² is 0.00, with z along the axis of Vzz. These counts move charge from anions to cations, so they compare only between sites with like neighbours, and to about 0.03 electron. A positive imbalance makes Vzz more positive, but uneven p orbitals, which aren't counted, often outweigh it.", "The gradient at Au is less sure than the known error says. Those of linear gold(I) were 11 to 38% too small, and those of square-planar gold(III) up to 1.9 mm/s off, most of all where the measured one is near zero.", "At Sr and Ca, a coarser mesh of k-points may change the gradient by up to a quarter, or by 0.04 × 10²¹ V/m² where it is small.", "The remaining notes are on the crystal's structure and ground state.", "The crystal lies 67 meV per atom above another structure of this formula, one from Alexandria in space group Pbca."]}, "run_times": {"this_property": ["r²SCAN single point with electric field gradients (3 atoms, 10,800 k-points): 2.4 min on 4 vCPUs (Intel Xeon).", "r²SCAN single point with electric field gradients on a coarser k-mesh as a check (3 atoms, 4,096 k-points): 40 s on 4 vCPUs (Intel Xeon).", "r²SCAN single point (3 atoms, 2,352 k-points): 41 s on 4 vCPUs (Intel Xeon).", "Together these used 15 vCPU-minutes."]}}